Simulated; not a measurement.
{"formula": "La2Cu5Si3", "space_group": "Ibam", "property": "Bader charges", "method": {"name": "r²SCAN, with Bader's analysis of the density", "program": "our DFT code", "known_error": "In our tests on over 100 crystals, our DFT code's and VASP's mean charges of an element differed by 0.01 e in the median, and by about 0.3 e at most, in perchlorates, where our DFT code's match a calculation with all the electrons."}, "notes": ["Sites are numbered by element in the order of the structure's list, and are given only where an element's atoms differ by 0.05 e or more.", "A Bader charge is not an oxidation state: in a salt it's usually smaller, and in an alloy it also counts how the atoms share the space.", "Our own script averages the atoms' charges, and gives any maximum of the density on a bond between two like atoms of a non-metal or metalloid to those atoms.", "Electrons between the atoms, as in an electride, count as an atom's unless the density has a maximum there."], "structure": {"cell": {"a": 9.756, "b": 11.789, "c": 5.951}, "sites": [["La", "8j", 0.2495, 0.3747, 0], ["Cu", "4a", 0, 0, 0.25], ["Cu", "8g", 0, 0.2423, 0.25], ["Cu", "8j", 0.1252, 0.619, 0], ["Si", "4b", 0.5, 0, 0.25], ["Si", "8j", 0.1298, 0.126, 0]], "relaxed_in": "r²SCAN", "starting_structure": "a calculated one from the Alexandria database"}, "values": {"mean_charges_e": {"La": 1.55, "Cu": -0.37, "Si": -0.42}, "charges_of_unlike_sites_e": {"Cu1": -0.27, "Cu2": -0.29, "Cu3": -0.49, "Si1": -0.27, "Si2": -0.49}, "mean_basin_volumes_Å3": {"La": 20.7, "Cu": 15.1, "Si": 18.1}}, "ground_state": {"method": "r²SCAN", "program": "our DFT code", "energy_above_hull_meV_per_atom": 41, "magnetic_order": "none"}, "run_times": {"this_property": ["Our DFT code, r²SCAN single point with Bader charges (20 atoms, 288 k-points): 40 s on 16 vCPUs (Intel Xeon)."]}}